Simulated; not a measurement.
{"pair": "Co–Lu", "atomic_numbers": [27, 71], "series": ["Short-range repulsion between Co and another atom", "Short-range repulsion between Lu and another atom"], "about": "The energy of two neutral atoms as they're pushed together, over that of the separate atoms in the same method. It sets how an ion scatters and slows in plasma etching, sputtering and implantation. Each value is that of the lowest electronic state found with the nuclei at rest. A real collision can be too fast to stay in that state, and can eject electrons, and in a solid the neighbours change the last few eV.", "method": "All-electron calculations in PySCF, spin-unrestricted, with scalar relativity (spin-free X2C), Gaussian nuclei, density fitting and no spin–orbit coupling. The basis is Dyall's uncontracted all-electron triple-zeta one, to which we added even-tempered diffuse functions, and d and f functions in its gaps. It has no counterpoise correction. Of the functionals, r²SCAN is the main one, and only ωB97M-V has a term for dispersion.", "search": "At each distance r²SCAN searched the spins and the numbers of filled σ, π, δ and φ orbitals, in the like double-zeta basis, with real orbitals and the symmetry C2v. It moved one electron at a time, tried the neighbouring distances' configurations and orbitals, and tried opposite spins on the two atoms. The other methods ranked up to twelve of its configurations within 2 eV of its lowest, in that basis. Its own lowest few and each of theirs were then run in the triple-zeta basis, where each method gives its lowest. They all start from r²SCAN's orbitals, so they can miss a state that it puts higher or lacks, as where Hartree–Fock would part the two spins further, or slide into another of the same symmetry. No solution's stability was tested, so one may be a saddle point, and too high. For each free atom, up to eight within 2 eV were run in every method. A d-block atom was also run from every high-spin filling of its s and d orbitals, and of their hybrids. Under about 100 eV, Hartree–Fock then made a like search of its own for the pair, and gives the lower of its two results. MP2 and CCSD(T) weren't run on that search's states.", "correlated_methods": "CCSD(T) is unrestricted MP2 in the triple-zeta basis, plus the difference between CCSD(T) and MP2 in the double-zeta one, without its highest empty orbitals. For the pair it's the lowest over the configurations that are lowest in r²SCAN, ωB97M-V or MP2. A run with an amplitude over 0.6 has broken down, and isn't counted, for the pair or for an atom. CCSD(T) also needs the same Hartree–Fock determinant in both bases. So under 100 eV it isn't given where a jump in the difference between their MP2 correlation energies suggests otherwise, as at about 0.2% of points. MP2 and CCSD(T) correlate the outer 32 of the 98 electrons, and are given only at distances where a gap still lies between those and the rest. In MP2 tests of four heavy pairs that freeze shallow shells, that raised the repulsion by up to 4% at 20 to 110 eV, and by up to 16% at a few eV.", "formulas": "ZBL, Kr–C and Molière aren't calculations of this pair. They're the general screened Coulomb formulas that simulators of sputtering and implantation use, with the last two on Firsov's screening length, as in SDTrimSP's manual (Mutzke et al., report IPP 2019-02).", "numerical_checks": "A sample of 89 pairs was searched again, about twice as widely. Atoms with open d shells are the hardest to search, and there is one such atom in 39 of those pairs, and two in 14. Of the sample's 1845 distances, the second search was over 0.05 eV lower at 5 (at worst by 0.08 eV, for Mg–La at 2.2 Å, or 4% of its energy of 2.11 eV), and the first at 4 (at worst by 0.12 eV, for Br–Zr at 2 Å, or 7.1% of its energy of -1.67 eV). At 24 test geometries of 12 pairs, a much finer grid, exact integrals on the same density, and dropping fewer nearly dependent functions each moved r²SCAN's repulsion by at most 0.004 eV, and at most 0.7%.", "lab_check": "This sort of pair hasn't been checked against measurements, which we have only for pairs of noble gases. Pairs of noble gases missed our check against 26 curves of 14 pairs, which were fitted to the scattering of fast beams between 1954 and 1974, and mostly come from one review (Leonas, Sov. Phys. Usp. 15, 266 (1973)). At the middles of those curves, from 0.4 to 78 eV, r²SCAN's closest approach is off by a mean 5.4% (the mark was 5%, the signed mean is +3.7% and the worst 13%), CCSD(T)'s by 5.4% and the ZBL formula's by 9.7%. In its changes between pairs, of a mean 0.61 Å, r²SCAN is off by 21% (the mark was a third), with the right sign in 219 of the 222 over 0.1 Å.", "doubts": ["CCSD(T) puts the free Co atom's configuration that is lowest in r²SCAN 0.7 eV over another. So the two methods' curves end in unlike atoms, and r²SCAN's last few eV are less sure, as are the formulas' errors against them.", "Some of these results are doubtful; see the notes after them."], "free_atoms_in_r²SCAN": {"Co": {"spin": 3, "highest_filled_level_eV": -4.22}, "Lu": {"spin": 1, "highest_filled_level_eV": -2.62}}, "energies_eV": [{"distance_Å": 0.3, "r²SCAN": 10472.9, "LDA": 10454.7, "PBE0": 10467.6, "ωB97M-V": 10472.9, "Hartree–Fock": 10468.7, "MP2": 10475.9, "CCSD(T)": 10473.9, "ZBL": 11461.7, "Kr–C": 10652.7, "Molière": 11398.1}, {"distance_Å": 0.35, "r²SCAN": 6931.3, "LDA": 6916.9, "PBE0": 6927.6, "ωB97M-V": 6932.5, "Hartree–Fock": 6928.8, "MP2": 6936.3, "CCSD(T)": 6934.7, "ZBL": 7661.2, "Kr–C": 7091.7, "Molière": 7948.7}, {"distance_Å": 0.4, "r²SCAN": 4666.8, "LDA": 4655.9, "PBE0": 4664.6, "ωB97M-V": 4668.4, "Hartree–Fock": 4665.0, "MP2": 4670.0, "CCSD(T)": 4669.1, "ZBL": 5301.2, "Kr–C": 4876.6, "Molière": 5714.0}, {"distance_Å": 0.45, "r²SCAN": 3228.6, "LDA": 3219.6, "PBE0": 3227.0, "ωB97M-V": 3230.0, "Hartree–Fock": 3227.3, "ZBL": 3771.1, "Kr–C": 3442.3, "Molière": 4197.0}, {"distance_Å": 0.5, "r²SCAN": 2297.5, "LDA": 2289.8, "PBE0": 2296.4, "ωB97M-V": 2299.1, "Hartree–Fock": 2297.8, "ZBL": 2743.5, "Kr–C": 2483.2, "Molière": 3131.9}, {"distance_Å": 0.6, "r²SCAN": 1227.5, "LDA": 1221.8, "PBE0": 1227.5, "ωB97M-V": 1229.8, "Hartree–Fock": 1230.7, "ZBL": 1530.2, "Kr–C": 1361.1, "Molière": 1803.5}, {"distance_Å": 0.7, "r²SCAN": 666.5, "LDA": 661.9, "PBE0": 667.2, "ωB97M-V": 669.1, "Hartree–Fock": 672.4, "ZBL": 899.6, "Kr–C": 786.7, "Molière": 1071.3}, {"distance_Å": 0.8, "r²SCAN": 365.9, "LDA": 362.0, "PBE0": 366.7, "ωB97M-V": 368.0, "Hartree–Fock": 371.9, "MP2": 363.6, "CCSD(T)": 366.6, "ZBL": 549.9, "Kr–C": 472.6, "Molière": 650.3}, {"distance_Å": 0.9, "r²SCAN": 206.6, "LDA": 203.3, "PBE0": 207.6, "ωB97M-V": 208.7, "Hartree–Fock": 213.3, "MP2": 203.9, "CCSD(T)": 207.2, "ZBL": 346.6, "Kr–C": 292.1, "Molière": 401.1}, {"distance_Å": 1.0, "r²SCAN": 119.6, "LDA": 116.5, "PBE0": 120.6, "ωB97M-V": 121.5, "Hartree–Fock": 127.1, "MP2": 116.7, "CCSD(T)": 120.3, "ZBL": 224.2, "Kr–C": 184.3, "Molière": 250.5}, {"distance_Å": 1.1, "r²SCAN": 69.58, "LDA": 66.58, "PBE0": 70.72, "ωB97M-V": 71.55, "Hartree–Fock": 77.87, "MP2": 66.64, "CCSD(T)": 70.45, "ZBL": 148.2, "Kr–C": 118.2, "Molière": 158.1}, {"distance_Å": 1.2, "r²SCAN": 39.8, "LDA": 36.84, "PBE0": 41.0, "ωB97M-V": 41.8, "Hartree–Fock": 48.69, "MP2": 36.67, "CCSD(T)": 40.81, "ZBL": 99.97, "Kr–C": 76.67, "Molière": 100.6}, {"distance_Å": 1.3, "r²SCAN": 21.84, "LDA": 18.93, "PBE0": 23.1, "ωB97M-V": 23.89, "Hartree–Fock": 31.19, "MP2": 18.42, "CCSD(T)": 22.93, "ZBL": 68.65, "Kr–C": 50.22, "Molière": 64.42}, {"distance_Å": 1.4, "r²SCAN": 11.12, "LDA": 8.252, "PBE0": 12.42, "ωB97M-V": 13.21, "Hartree–Fock": 20.86, "MP2": 7.389, "CCSD(T)": 12.24, "ZBL": 47.92, "Kr–C": 33.14, "Molière": 41.52}, {"distance_Å": 1.5, "r²SCAN": 4.85, "LDA": 2.034, "PBE0": 6.191, "ωB97M-V": 6.961, "Hartree–Fock": 14.92, "MP2": 1.132, "CCSD(T)": 6.046, "ZBL": 33.95, "Kr–C": 22.01, "Molière": 26.89}, {"distance_Å": 1.6, "r²SCAN": 1.293, "LDA": -1.469, "PBE0": 2.663, "ωB97M-V": 3.408, "Hartree–Fock": 11.16, "MP2": -3.289, "CCSD(T)": 2.227, "ZBL": 24.39, "Kr–C": 14.69, "Molière": 17.5}, {"distance_Å": 1.8, "r²SCAN": -1.601, "LDA": -4.254, "PBE0": -0.198, "ωB97M-V": 0.478, "Hartree–Fock": 6.046, "MP2": -5.856, "CCSD(T)": -0.682, "ZBL": 13.04, "Kr–C": 6.627, "Molière": 7.492}, {"distance_Å": 2.0, "r²SCAN": -2.162, "LDA": -4.596, "PBE0": -1.12, "ωB97M-V": -0.571, "Hartree–Fock": 3.129, "MP2": -5.779, "CCSD(T)": -1.327, "ZBL": 7.252, "Kr–C": 3.03, "Molière": 3.248}], "closest_approach": {"about": "The turning point of a head-on collision with that energy in the centre-of-mass frame, by interpolating each method's energies.", "values": [{"energy_eV": 1, "distance_Å": {"r²SCAN": 1.612, "LDA": 1.524, "PBE0": 1.687, "ωB97M-V": 1.745, "MP2": 1.503, "CCSD(T)": 1.655, "ZBL": 2.749, "Kr–C": 2.288, "Molière": 2.286}, "formulas'_errors_in_%_of_r²SCAN's_distance": {"ZBL": 70.5, "Kr–C": 41.9, "Molière": 41.8}, "of_the_methods_but_Hartree–Fock": {"spread_in_%_of_r²SCAN's_distance": 15.0, "against_ZBL": "all stop the atoms closer together"}}, {"energy_eV": 3, "distance_Å": {"r²SCAN": 1.544, "LDA": 1.48, "PBE0": 1.587, "ωB97M-V": 1.617, "MP2": 1.466, "CCSD(T)": 1.573, "ZBL": 2.321, "Kr–C": 2.003, "Molière": 2.019}, "formulas'_errors_in_%_of_r²SCAN's_distance": {"ZBL": 50.3, "Kr–C": 29.7, "Molière": 30.8}, "of_the_methods_but_Hartree–Fock": {"spread_in_%_of_r²SCAN's_distance": 9.8, "against_ZBL": "all stop the atoms closer together"}}, {"energy_eV": 10, "distance_Å": {"r²SCAN": 1.414, "LDA": 1.379, "PBE0": 1.433, "ωB97M-V": 1.445, "Hartree–Fock": 1.636, "MP2": 1.371, "CCSD(T)": 1.431, "ZBL": 1.889, "Kr–C": 1.696, "Molière": 1.732}, "formulas'_errors_in_%_of_r²SCAN's_distance": {"ZBL": 33.6, "Kr–C": 19.9, "Molière": 22.4}, "of_the_methods_but_Hartree–Fock": {"spread_in_%_of_r²SCAN's_distance": 5.2, "against_ZBL": "all stop the atoms closer together"}}, {"energy_eV": 30, "distance_Å": {"r²SCAN": 1.248, "LDA": 1.232, "PBE0": 1.255, "ωB97M-V": 1.26, "Hartree–Fock": 1.309, "MP2": 1.231, "CCSD(T)": 1.254, "ZBL": 1.537, "Kr–C": 1.424, "Molière": 1.475}, "formulas'_errors_in_%_of_r²SCAN's_distance": {"ZBL": 23.1, "Kr–C": 14.1, "Molière": 18.1}, "of_the_methods_but_Hartree–Fock": {"spread_in_%_of_r²SCAN's_distance": 2.3, "against_ZBL": "all stop the atoms closer together"}}, {"energy_eV": 100, "distance_Å": {"r²SCAN": 1.033, "LDA": 1.028, "PBE0": 1.035, "ωB97M-V": 1.037, "Hartree–Fock": 1.048, "MP2": 1.028, "CCSD(T)": 1.034, "ZBL": 1.2, "Kr–C": 1.138, "Molière": 1.201}, "formulas'_errors_in_%_of_r²SCAN's_distance": {"ZBL": 16.2, "Kr–C": 10.2, "Molière": 16.3}, "of_the_methods_but_Hartree–Fock": {"spread_in_%_of_r²SCAN's_distance": 0.9, "against_ZBL": "all stop the atoms closer together"}}, {"energy_eV": 300, "distance_Å": {"r²SCAN": 0.834, "LDA": 0.832, "PBE0": 0.835, "ωB97M-V": 0.835, "Hartree–Fock": 0.838, "MP2": 0.834, "CCSD(T)": 0.836, "ZBL": 0.933, "Kr–C": 0.894, "Molière": 0.961}, "formulas'_errors_in_%_of_r²SCAN's_distance": {"ZBL": 11.8, "Kr–C": 7.2, "Molière": 15.2}, "of_the_methods_but_Hartree–Fock": {"spread_in_%_of_r²SCAN's_distance": 0.4, "against_ZBL": "all stop the atoms closer together"}}, {"energy_eV": 1000, "distance_Å": {"r²SCAN": 0.633, "LDA": 0.633, "PBE0": 0.633, "ωB97M-V": 0.634, "Hartree–Fock": 0.634, "ZBL": 0.679, "Kr–C": 0.655, "Molière": 0.714}, "formulas'_errors_in_%_of_r²SCAN's_distance": {"ZBL": 7.3, "Kr–C": 3.5, "Molière": 12.7}, "of_the_methods_but_Hartree–Fock": {"spread_in_%_of_r²SCAN's_distance": 0.2, "against_ZBL": "all stop the atoms closer together"}}, {"energy_eV": 3000, "distance_Å": {"r²SCAN": 0.4605, "LDA": 0.4601, "PBE0": 0.4604, "ωB97M-V": 0.4606, "Hartree–Fock": 0.4605, "ZBL": 0.4856, "Kr–C": 0.4707, "Molière": 0.508}, "formulas'_errors_in_%_of_r²SCAN's_distance": {"ZBL": 5.5, "Kr–C": 2.2, "Molière": 10.2}, "of_the_methods_but_Hartree–Fock": {"spread_in_%_of_r²SCAN's_distance": 0.1, "against_ZBL": "all stop the atoms closer together"}}]}, "momentum_transfer_cross_section": {"about": "The classical scattering integral of 1 − cos θ over the impact area, at that energy in the centre-of-mass frame, by our own quadrature. A calculated curve counts only where it's positive, so the pair's attraction is left out. The nuclear stopping is the energy that the moving atom loses to one at rest, integrated over the impact area, and so is that area times half its loss in a head-on collision. It's for the elements' mean masses, and leaves out electronic stopping.", "values": [{"energy_eV": 100, "area_Å²": {"r²SCAN": 3.81, "LDA": 3.76, "PBE0": 3.82, "ωB97M-V": 3.83, "MP2": 3.77, "CCSD(T)": 3.82, "ZBL": 5.24, "Kr–C": 4.67, "Molière": 5.13}, "formulas'_errors_in_%_of_r²SCAN's_area": {"ZBL": 37.7, "Kr–C": 22.6, "Molière": 34.6}, "nuclear_stopping": {"Co on Lu": {"energy_in_the_laboratory_eV": 134, "eV_Å²": {"r²SCAN": 192.0, "ZBL": 264.0}}, "Lu on Co": {"energy_in_the_laboratory_eV": 397, "eV_Å²": {"r²SCAN": 570.0, "ZBL": 784.0}}}}, {"energy_eV": 300, "area_Å²": {"r²SCAN": 2.54, "LDA": 2.53, "PBE0": 2.54, "ωB97M-V": 2.54, "MP2": 2.53, "CCSD(T)": 2.54, "ZBL": 3.24, "Kr–C": 2.96, "Molière": 3.38}, "formulas'_errors_in_%_of_r²SCAN's_area": {"ZBL": 27.5, "Kr–C": 16.8, "Molière": 33.1}, "nuclear_stopping": {"Co on Lu": {"energy_in_the_laboratory_eV": 401, "eV_Å²": {"r²SCAN": 384.0, "ZBL": 489.0}}, "Lu on Co": {"energy_in_the_laboratory_eV": 1191, "eV_Å²": {"r²SCAN": 1140.0, "ZBL": 1450.0}}}}, {"energy_eV": 1000, "area_Å²": {"r²SCAN": 1.51, "LDA": 1.5, "PBE0": 1.51, "ωB97M-V": 1.51, "ZBL": 1.78, "Kr–C": 1.65, "Molière": 1.95}, "formulas'_errors_in_%_of_r²SCAN's_area": {"ZBL": 17.9, "Kr–C": 9.5, "Molière": 29.1}, "nuclear_stopping": {"Co on Lu": {"energy_in_the_laboratory_eV": 1337, "eV_Å²": {"r²SCAN": 760.0, "ZBL": 896.0}}, "Lu on Co": {"energy_in_the_laboratory_eV": 3969, "eV_Å²": {"r²SCAN": 2260.0, "ZBL": 2660.0}}}}, {"energy_eV": 3000, "area_Å²": {"r²SCAN": 0.843, "LDA": 0.842, "PBE0": 0.843, "ωB97M-V": 0.843, "ZBL": 0.946, "Kr–C": 0.886, "Molière": 1.05}, "formulas'_errors_in_%_of_r²SCAN's_area": {"ZBL": 12.2, "Kr–C": 5.1, "Molière": 24.2}, "nuclear_stopping": {"Co on Lu": {"energy_in_the_laboratory_eV": 4010, "eV_Å²": {"r²SCAN": 1270.0, "ZBL": 1430.0}}, "Lu on Co": {"energy_in_the_laboratory_eV": 11907, "eV_Å²": {"r²SCAN": 3780.0, "ZBL": 4250.0}}}}]}, "electronic_states": {"about": "In r²SCAN. The screening is the energy as a share of the bare nuclei's repulsion. The spin is the excess of electrons with one spin over those with the other, or 2S. Where S² is well over S(S + 1), the determinant mixes several spin states, and its spin needn't be the true ground state's. Other methods' spins are given where their lowest configuration's differs. A dipole is positive if the second atom's end is. The next configuration's energy is over the lowest's, and is given only where one that was run lies within 1 eV. It has to differ in its numbers of σ, π, δ or φ electrons, or of doubly filled orbitals.", "values": [{"distance_Å": 0.3, "screening": 0.114, "electrons": "36 σ, 42 π, 16 δ, 4 φ", "spin": 0, "S²": 1.43, "highest_filled_level_eV": -5.94, "dipole_D": -1.31, "spin_in_other_methods": {"LDA": 2, "ωB97M-V": 2, "MP2": 2, "CCSD(T)": 2}, "next_configuration_eV": 0.62, "starts_tried": 19}, {"distance_Å": 0.35, "screening": 0.0879, "electrons": "35 σ, 42 π, 17 δ, 4 φ", "spin": 4, "S²": 6.01, "highest_filled_level_eV": -5.59, "dipole_D": 0.41, "next_configuration_eV": 0.76, "starts_tried": 20}, {"distance_Å": 0.4, "screening": 0.0676, "electrons": "35 σ, 42 π, 17 δ, 4 φ", "spin": 4, "S²": 6.01, "highest_filled_level_eV": -4.92, "dipole_D": -0.62, "next_configuration_eV": 0.7, "starts_tried": 25}, {"distance_Å": 0.45, "screening": 0.0526, "electrons": "36 σ, 42 π, 16 δ, 4 φ", "spin": 2, "S²": 2.04, "highest_filled_level_eV": -5.02, "dipole_D": -0.17, "next_configuration_eV": 0.28, "starts_tried": 21}, {"distance_Å": 0.5, "screening": 0.0416, "electrons": "36 σ, 42 π, 16 δ, 4 φ", "spin": 2, "S²": 2.01, "highest_filled_level_eV": -4.36, "dipole_D": 0.04, "next_configuration_eV": 0.35, "starts_tried": 18}, {"distance_Å": 0.6, "screening": 0.0267, "electrons": "36 σ, 42 π, 16 δ, 4 φ", "spin": 2, "S²": 2.02, "highest_filled_level_eV": -3.62, "dipole_D": 0.4, "next_configuration_eV": 0.15, "starts_tried": 17}, {"distance_Å": 0.7, "screening": 0.0169, "electrons": "37 σ, 41 π, 16 δ, 4 φ", "spin": 2, "S²": 2.0, "highest_filled_level_eV": -2.85, "dipole_D": 4.74, "next_configuration_eV": 0.41, "starts_tried": 18}, {"distance_Å": 0.8, "screening": 0.0106, "electrons": "38 σ, 40 π, 16 δ, 4 φ", "spin": 0, "S²": 0.26, "highest_filled_level_eV": -3.13, "dipole_D": 1.75, "next_configuration_eV": 0.01, "starts_tried": 15}, {"distance_Å": 0.9, "screening": 0.00674, "electrons": "38 σ, 40 π, 16 δ, 4 φ", "spin": 0, "S²": 0.14, "highest_filled_level_eV": -3.24, "dipole_D": 1.85, "next_configuration_eV": 0.3, "starts_tried": 14}, {"distance_Å": 1.0, "screening": 0.00433, "electrons": "38 σ, 40 π, 16 δ, 4 φ", "spin": 0, "S²": 0.12, "highest_filled_level_eV": -3.3, "dipole_D": 1.83, "next_configuration_eV": 0.48, "starts_tried": 12}, {"distance_Å": 1.1, "screening": 0.00277, "electrons": "38 σ, 40 π, 16 δ, 4 φ", "spin": 0, "S²": 0.15, "highest_filled_level_eV": -3.37, "dipole_D": 1.7, "next_configuration_eV": 0.64, "starts_tried": 12}, {"distance_Å": 1.2, "screening": 0.00173, "electrons": "38 σ, 40 π, 16 δ, 4 φ", "spin": 0, "S²": 0.2, "highest_filled_level_eV": -3.45, "dipole_D": 1.49, "next_configuration_eV": 0.72, "starts_tried": 12}, {"distance_Å": 1.3, "screening": 0.00103, "electrons": "38 σ, 40 π, 16 δ, 4 φ", "spin": 0, "S²": 0.22, "highest_filled_level_eV": -3.56, "dipole_D": 1.34, "next_configuration_eV": 0.75, "starts_tried": 12}, {"distance_Å": 1.4, "screening": 0.000564, "electrons": "38 σ, 40 π, 16 δ, 4 φ", "spin": 0, "S²": 0.19, "highest_filled_level_eV": -3.69, "dipole_D": 1.3, "next_configuration_eV": 0.83, "starts_tried": 14}, {"distance_Å": 1.5, "screening": 0.000264, "electrons": "38 σ, 40 π, 16 δ, 4 φ", "spin": 0, "S²": 0.12, "highest_filled_level_eV": -3.82, "dipole_D": 1.32, "next_configuration_eV": 0.94, "starts_tried": 15}, {"distance_Å": 1.6, "screening": 7.49e-05, "electrons": "38 σ, 40 π, 16 δ, 4 φ", "spin": 0, "S²": 0.0, "highest_filled_level_eV": -3.96, "dipole_D": 1.32, "spin_in_other_methods": {"Hartree–Fock": 2}, "starts_tried": 14}, {"distance_Å": 1.8, "screening": -0.000104, "electrons": "38 σ, 40 π, 16 δ, 4 φ", "spin": 0, "S²": 0.0, "highest_filled_level_eV": -3.6, "dipole_D": 1.46, "spin_in_other_methods": {"Hartree–Fock": 2}, "next_configuration_eV": 0.91, "starts_tried": 14}, {"distance_Å": 2.0, "screening": -0.000157, "electrons": "39 σ, 40 π, 15 δ, 4 φ", "spin": 2, "S²": 2.15, "highest_filled_level_eV": -3.55, "dipole_D": 1.65, "spin_in_other_methods": {"LDA": 0, "MP2": 0}, "next_configuration_eV": 0.13, "starts_tried": 20}]}, "convergence_with_the_basis": [{"distance_Å": 0.45, "r²SCAN_eV": {"double_zeta": 3275.2, "triple_zeta": 3228.6, "quadruple_zeta": 3224.6}, "triple_over_quadruple_in_%": 0.1}, {"distance_Å": 0.8, "r²SCAN_eV": {"double_zeta": 372.2, "triple_zeta": 365.9, "quadruple_zeta": 365.1}, "triple_over_quadruple_in_%": 0.2}, {"distance_Å": 1.2, "r²SCAN_eV": {"double_zeta": 40.34, "triple_zeta": 39.8, "quadruple_zeta": 39.56}, "triple_over_quadruple_in_%": 0.6}, {"distance_Å": 1.5, "r²SCAN_eV": {"double_zeta": 4.862, "triple_zeta": 4.85, "quadruple_zeta": 4.81}, "triple_over_quadruple_in_%": 0.8}], "against_VASP": {"about": "How close VASP's PAW files can come. These are other runs than those above: r²SCAN without spin and with Fermi smearing of 0.3 eV, for the pair and its atoms, so that both codes treat spin and occupations alike. The values are free energies. VASP had its PBE-made files, a cubic box of 11 Å and the stated cutoff. Its error is against PySCF with all electrons, and includes those of its frozen cores, its overlapping spheres, its cutoff and its box, and that of PySCF's basis. The box's reached 3.5% in tests with Cs, at 3 eV. VASP's error is given as a percentage only where the all-electron repulsion is over 3 eV. A null is a run that didn't converge or finish, as VASP's may not where its spheres overlap far.", "values": [{"distance_Å": 1.0, "all_electrons_eV": 118.1, "VASP_eV": {"Co and Lu_3 at 400 eV": 68.63, "Co_pv and Lu at 400 eV": 227.8, "Co_sv_GW and Lu at 900 eV": 286.9}, "error_in_%": {"Co and Lu_3 at 400 eV": -41.9, "Co_pv and Lu at 400 eV": 93.0, "Co_sv_GW and Lu at 900 eV": 143.0}}, {"distance_Å": 1.1, "all_electrons_eV": 68.12, "VASP_eV": {"Co and Lu_3 at 400 eV": 40.98, "Co_pv and Lu at 400 eV": 130.9, "Co_sv_GW and Lu at 900 eV": 165.6}, "error_in_%": {"Co and Lu_3 at 400 eV": -39.8, "Co_pv and Lu at 400 eV": 92.2, "Co_sv_GW and Lu at 900 eV": 143.1}}, {"distance_Å": 1.2, "all_electrons_eV": 38.38, "VASP_eV": {"Co and Lu_3 at 400 eV": 24.47, "Co_pv and Lu at 400 eV": 74.17, "Co_sv_GW and Lu at 900 eV": 90.97}, "error_in_%": {"Co and Lu_3 at 400 eV": -36.2, "Co_pv and Lu at 400 eV": 93.3, "Co_sv_GW and Lu at 900 eV": 137.0}}, {"distance_Å": 1.3, "all_electrons_eV": 20.45, "VASP_eV": {"Co and Lu_3 at 400 eV": 13.8, "Co_pv and Lu at 400 eV": 40.19, "Co_sv_GW and Lu at 900 eV": 46.72}, "error_in_%": {"Co and Lu_3 at 400 eV": -32.5, "Co_pv and Lu at 400 eV": 96.5, "Co_sv_GW and Lu at 900 eV": 128.5}}, {"distance_Å": 1.4, "all_electrons_eV": 9.746, "VASP_eV": {"Co and Lu_3 at 400 eV": 6.736, "Co_pv and Lu at 400 eV": 20.42, "Co_sv_GW and Lu at 900 eV": 21.98}, "error_in_%": {"Co and Lu_3 at 400 eV": -30.9, "Co_pv and Lu at 400 eV": 109.5, "Co_sv_GW and Lu at 900 eV": 125.5}}, {"distance_Å": 1.5, "all_electrons_eV": 3.489, "VASP_eV": {"Co and Lu_3 at 400 eV": 2.24, "Co_pv and Lu at 400 eV": 9.293, "Co_sv_GW and Lu at 900 eV": 8.904}, "error_in_%": {"Co and Lu_3 at 400 eV": -35.8, "Co_pv and Lu at 400 eV": 166.3, "Co_sv_GW and Lu at 900 eV": 155.2}}, {"distance_Å": 1.6, "all_electrons_eV": -0.062, "VASP_eV": {"Co and Lu_3 at 400 eV": -0.48, "Co_pv and Lu at 400 eV": 3.143, "Co_sv_GW and Lu at 900 eV": 2.281}}, {"distance_Å": 1.8, "all_electrons_eV": -3.019, "VASP_eV": {"Co and Lu_3 at 400 eV": -2.986, "Co_pv and Lu at 400 eV": -2.037, "Co_sv_GW and Lu at 900 eV": -2.547}}, {"distance_Å": 2.0, "all_electrons_eV": -3.659, "VASP_eV": {"Co and Lu_3 at 400 eV": -3.68, "Co_pv and Lu at 400 eV": -3.379, "Co_sv_GW and Lu at 900 eV": -3.514}}, {"distance_Å": 2.2, "all_electrons_eV": -3.529, "VASP_eV": {"Co and Lu_3 at 400 eV": -3.563, "Co_pv and Lu at 400 eV": -3.417, "Co_sv_GW and Lu at 900 eV": -3.45}}]}, "notes_on_the_results": {"doubts": ["At 0.8, 0.9, 1, 1.1, 1.2, 1.3, 1.4, 1.5 Å a coupled-cluster amplitude is over 0.25, so one determinant describes the pair poorly, and MP2 and CCSD(T) are less sure there.", "At 1.2, 1.3, 1.4, 1.5, 1.6, 1.8, 2 Å MP2 is over 1.5 eV and over 10% from CCSD(T), so its second order isn't enough there."]}, "run_times": ["a free atom's levels in PySCF, in r²SCAN and then Hartree–Fock, to choose its frozen core, 2 runs (1 atoms): 7 to 18 s each on 16 vCPUs (AMD EPYC).", "all-electron runs of a free atom in PySCF: a search of its configurations in r²SCAN, and then LDA, PBE0, ωB97M-V, Hartree–Fock, MP2 and CCSD(T), 2 runs (1 atoms): 96 to 147 s each on 16 vCPUs (AMD EPYC, Intel Xeon).", "all-electron runs of the pair at each distance in PySCF: a search of its configurations in r²SCAN, and then LDA, PBE0, ωB97M-V, Hartree–Fock, MP2 and CCSD(T) (2 atoms): 14,449 s on 32 vCPUs (Intel Xeon).", "a search of the pair's configurations, in all-electron Hartree–Fock in PySCF (2 atoms): 10,532 s on 16 vCPUs (AMD EPYC).", "all-electron runs of a free atom in PySCF, from each high-spin filling of its s and d orbitals: r²SCAN, LDA, PBE0, ωB97M-V, Hartree–Fock, MP2 and CCSD(T), 2 runs (1 atoms): 125 to 289 s each on 16 vCPUs (AMD EPYC, Intel Xeon).", "all-electron r²SCAN single points without spin in PySCF, of the pair and its atoms (2 atoms): 394 s on 16 vCPUs (AMD EPYC)."]}